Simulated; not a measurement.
{"formula": "Ba2(BO3)Br", "space_group": "P-3m1", "property": "point defect", "of": {"defect": "O on Br's site"}, "method": {"name": "HSE06 supercell at one k-point, with the atoms held where r²SCAN left them after a search in PBEsol, and corrected for its size", "program": "VASP 6.6.1, with our DFT code for the band gap and the permittivities, and pydefect 0.10.1 for the correction"}, "notes": ["Charges from +1 to −1 were calculated, in a supercell of 56 atoms whose images lie 11.1 Å apart. There, at one mean-value k-point, away from Γ, VASP relaxed eight defect structures with PBEsol, and then, with r²SCAN, the best at each charge that the defect held. A relaxation stops, often at its first step in the second functional, once it is predicted to gain under 4 meV more in the first or 8 meV in the second, and that gain is counted. One that runs out of steps may have up to 50 meV left. The size correction (after Kumagai and Oba) uses a static permittivity of 7.5 to 9.5 by axis.", "Only the nearest neighbours are listed, so longer bonds may be left out.", "The remaining notes are on the crystal's structure and ground state.", "The gap in r²SCAN is typically 20 to 30% too narrow, by our tests."], "caution": "Some of these results are doubtful; see the notes after them.", "structure": {"cell": {"a": 5.527, "c": 11.089}, "sites": [["Ba", "2d", "1/3", "2/3", 0.0733], ["Ba", "2d", "1/3", "2/3", 0.7019], ["B", "2c", 0, 0, 0.1322], ["O", "6i", 0.1449, 0.8551, 0.8681], ["Br", "2d", "1/3", "2/3", 0.3874]], "relaxed_in": "r²SCAN", "starting_structure": "a calculated one from the Open Quantum Materials Database"}, "values": {"host_band_gap_eV": 4.89, "stable_charges": [0, -1], "transition_levels": [{"charges": "0/-1", "above_valence_band_eV": 1.52, "below_conduction_band_eV": 3.37}]}, "ground_state": {"method": "r²SCAN", "program": "our DFT code", "energy_above_hull_meV_per_atom": 0, "magnetic_order": "none"}, "notes_on_the_results": {"notes": ["VASP then ran HSE06 on two of the defect's structures and on the perfect cell, with the atoms held. Those are the states that were stable in r²SCAN or might become so, and the hybrid hasn't tested any other charge. The valence-band top is the perfect cell's highest level, moved by r²SCAN's step from its k-point to the true top, and the gap of 4.9 eV is HSE06's by our DFT code.", "As the Fermi level rises through the gap, the defect's charge goes from 0 to −1. (0/−1) lies 1.52 eV above the valence-band top and 3.37 eV below the conduction-band bottom. No positive state was found to be stable in the gap.", "Counting from the valence-band top, the study from r²SCAN's energies, in the same gap, has (0/−1) at 1.38 eV.", "At a charge of −1, it has 4 Ba at 2.67 to 2.72 Å and 6 O at 3.50 Å, where Br had 5 Ba at 3.34 to 3.49 Å, 6 O at 3.96 Å and 3 Br at 4.05 Å (of which 1 Ba is now 4.25 Å away and 3 Br are now 4.54 Å away), and lies 0.8 Å off the site. At a charge of 0, with one unpaired electron and 96% of the atoms' spin on one O, it has 4 Ba at 2.78 to 3.06 Å and 6 O at 3.53 Å, where Br had 5 Ba at 3.34 to 3.49 Å, 6 O at 3.96 Å and 3 Br at 4.05 Å (of which 1 Ba is now 4.20 Å away and 3 Br are now 4.43 Å away), and lies 0.7 Å off the site.", "HSE06 often makes so wide a gap too narrow, by a few tenths of an eV or, in the widest, by over 2 eV, so levels may lie further from one edge or both than is given, and one just inside the true gap may be missed."], "on_the_method": {"known_error": "This sort of defect wasn't checked systematically, but donors' levels deeper than 0.1 eV were 0.3 eV from measured ones on average, and anion vacancies' 0.5 eV."}}, "run_times": {"this_property": ["Our DFT code, r²SCAN single point (14 atoms, 36 k-points): 6 s on 4 vCPUs (Intel Xeon).", "Our DFT code, HSE06 single point with band energies (14 atoms, 36 k-points, bands at 1 k-point): 27 s on 16 vCPUs (Intel Xeon).", "Our DFT code, r²SCAN single point with band energies (14 atoms, 81 k-points, bands at 4 k-points): 6 s on 4 vCPUs (Intel Xeon).", "Our DFT code, r²SCAN DFPT Γ-point phonons, permittivity and Born charges with their ground state (14 atoms, 36 k-points, further k-points of its own for the field's response): 22 s on 16 vCPUs (AMD EPYC).", "pydefect, finite-size charge corrections, 8 runs: 2 to 3 s each on 4 vCPUs, summing to 19 s.", "Its runs, timed or not, include those on the perfect crystal, and the semilocal search for the defect's structures."]}}